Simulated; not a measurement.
{"formula": "MnPd5Pt6", "space_group": "Immm", "property": "magnetic ground state among collinear orders", "method": {"name": "r²SCAN", "program": "dft", "known_error": "On metals of V to Ni other than oxides and halides in our tests, it told rightly whether a magnet has a net moment or is an antiferromagnet in 82 of 96, made strong magnets' net moments 14% too large on average, and gave moments to 13 of 22 that have no magnetic order. Its competing phases and elements may have used any of our builds. Put on one zero, their energies agreed within 0.13 meV per atom in nine of ten, but about one magnetic run in fifty ended in another state."}, "notes": ["The moments are spins alone, and a site's is that within a sphere whose radius is about 0.4 of its atom's shortest bond.", "A label such as Pd2 counts that element's sites, in the structure's order.", "The values with spin–orbit coupling rest on a further run, with no atom moved and the spins started along c. All the others leave it out.", "Plain r²SCAN's moments in the antiferromagnetic metals that we tested were about right where the measured ones are large, but 1 to 2 μB too high where those are about 2 μB or less. Plain r²SCAN also gives moments, small or large, to many metals that have no magnetic order."], "caution": "Some of these results are doubtful; see the notes after them.", "structure": {"cell": {"a": 3.898, "b": 7.896, "c": 11.718}, "sites": [["Mn", "2a", 0, 0, 0], ["Pd", "2d", 0.5, 0, 0.5], ["Pd", "4i", 0, 0, 0.335], ["Pd", "4j", 0.5, 0, 0.1638], ["Pt", "4h", 0, 0.2539, 0.5], ["Pt", "8l", 0, 0.248, 0.1659]], "relaxed_in": "r²SCAN", "starting_structure": "a calculated one from the Alexandria database"}, "values": {"magnetic_order": "antiferromagnetic", "kind_of_order_is_decided_in_this_method": true, "net_moment_μB_per_formula_unit": 0.0, "site_moments_μB": {"Mn": [4.09, -4.09], "Pd2": [0.11, -0.11], "Pd3": [0.18, -0.18], "Pt1": [0.2, -0.2], "Pt2": [0.07, -0.07]}, "with_spin_orbit": {"sizes_of_spin_moments_μB": {"Mn": 4.07, "Pd": {"from": 0.01, "to": 0.14}, "Pt": 0.08}}, "without_it_on_the_same_k_points": {"sizes_of_spin_moments_μB": {"Mn": 4.08, "Pd": {"from": 0.02, "to": 0.18}, "Pt": {"from": 0.07, "to": 0.19}}}, "list_of_orders": [{"order": "the ground state's order (spins opposed in none of the Mn–Mn pairs at 3.90 Å and all at 7.33 Å)", "energy_meV_per_magnetic_atom": -22}, {"order": "spins opposed in none of the Mn–Mn pairs at 3.90 Å and half at 7.33 Å", "energy_meV_per_magnetic_atom": -3.0}, {"order": "parallel spins", "energy_meV_per_magnetic_atom": 0}, {"order": "spins opposed in all of the Mn–Mn pairs at 3.90 Å and half at 7.33 Å", "energy_meV_per_magnetic_atom": 12.8}]}, "ground_state": {"method": "r²SCAN", "program": "dft", "energy_above_hull_meV_per_atom": 16}, "notes_on_the_results": {"notes": ["By their coarse meshes of k-points, the list's energies can be several meV off.", "Spins are parallel out to 3.90 Å, and opposed in all of the Mn–Mn pairs at 7.33 Å and in none at 7.80 Å. The spins form alternating (001) layers, 5.9 Å apart.", "This is the lowest state found from four collinear starts. The list's distances and energies, per Mn, are from rougher runs with fewer k-points, on the structure relaxed from parallel spins. With the full k-points, and relaxed only where that promised a gain, this state lies 16.3 meV per Mn below parallel spins. Relaxing this order promised next to no gain, so its structure is the one to which the parallel start relaxed."]}}